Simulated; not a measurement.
{"formula": "InAl7N8", "space_group": "Cm", "property": "a dopant's or impurity's charge states, levels and formation energy", "of": {"defect": "Br on N's site", "site": ["N", "2a", 0.6919, 0, 0.0059]}, "series": ["Guests on N's site in InAl7N8 (Cm)", "Br on N's site in different crystals"], "results": {"r²SCAN": {"method": {"name": "r²SCAN supercell at one k-point, searched from several starting structures in PBEsol, corrected for its size, and set against HSE06's band edges", "program": "VASP 6.6.1 for the supercells and the alignment of the band edges, and our DFT code for the host's permittivities, gap in HSE06 and competing phases, with our own scripts for the search, the relaxations and the size correction", "known_error": "As it's run here, against 16 measured levels of s and p elements on a site (12 in Si or Ge), this method was 0.09 eV off on average, or 7% of the gap (34% at worst), where guessing mid-gap is 31% off. That passed our mark. It gave no value for 2 more. The tests of the method as it's run here weren't blind: the calculation, and our rules for which values count, were refined after results on those cases had been seen, though nothing was fitted to them. Formation energies were checked only for 8 interstitial 3d metals in Si, and were 0.43 eV (16%) from measured ones on average, and mostly too low.", "formation_energies": "They are VASP's, all lowered by 0.15 eV, which is our DFT code's difference from it on single points at a charge of +2, each with its own elements. That is because VASP's PAW files here are lighter."}, "values": {"host_band_gap_in_HSE06_eV": 4.53, "stable_charges": [2, 1], "further_charges_may_be_stable": true, "transition_levels": [{"charges": "+2/+1", "above_valence_band_eV": null, "below_conduction_band_eV": null}], "formation_energy_with_fermi_level_at_valence_band_top_eV": {"+2": -0.04, "+1": null}, "formation_energy_with_fermi_level_in_mid_gap_eV": 4.49, "growth_for_these_energies": {"chemical_potentials_from_elements_at_0_K_eV": {"Br": -1.53, "N": -0.2}, "in_equilibrium_with": ["the phases into which the crystal would decompose, in its place", "elemental In", "solid InN from the Materials Project", "solid InBr from the Materials Project"]}, "unpaired_electrons": {"+2": 0, "+1": 1}}, "bader_charges": {"method": "Bader's partition of r²SCAN's density in our DFT code, on VASP's structures and spins, in units of e. They are usually much smaller than formal charges.", "by_the_cell's_charge": {"+2": {"guest": -0.94, "atom_that_it_replaces": -2.48, "nearest_neighbours": [{"element": "Al", "count": 4, "mean_charge": 2.49, "in_the_perfect_crystal": 2.5}]}}}, "second_code": {"method": "Our DFT code repeated the stable states in r²SCAN as single points on VASP's structures and spins, with its own PAW files and its own energies of the elements. It then searched each for a lower electronic state, with the spin free and the atoms held. The structures, the band edges, any change in a larger supercell and any hydrogen-like estimate are taken from the first calculation, so those aren't checked. For a localised carrier only the closed shell at its structure was repeated, since its energy is taken from that.", "formation_energy_from_the_elements_in_mid_gap": {"VASP_eV": 3.31, "dft_eV": 3.15, "difference_as_percent": -4.7}, "search_by_charge": {"+2": "It found no state more than 0.05 eV lower."}}}, "HSE06": {"method": {"name": "HSE06 supercell at one k-point, with the atoms relaxed from where r²SCAN left them after a search in PBEsol, and corrected for its size", "program": "Our DFT code, after the semilocal runs in VASP 6.6.1, with our own scripts for the search, the relaxations and the size correction", "known_error": "As it's run here, against 18 measured levels of s and p elements on a site (13 in Si or Ge), this method was 0.08 eV off on average, or 9% of the gap (36% at worst), and mostly too high, where guessing mid-gap is 32% off. That passed our mark. The tests of the method as it's run here weren't blind: the calculation, and our rules for which values count, were refined after results on those cases had been seen, though nothing was fitted to them."}, "values": {"host_band_gap_eV": 4.54, "stable_charges": null, "transition_levels": [{"charges": "+2/0", "above_valence_band_eV": null, "below_conduction_band_eV": null}]}}, "DD-RSH-CAM": {"method": {"name": "DD-RSH-CAM supercell at one k-point, with the atoms relaxed from where r²SCAN left them after a search in PBEsol, and corrected for its size", "program": "Our DFT code, after the semilocal runs in VASP 6.6.1, with our own scripts for the search, the relaxations and the size correction", "known_error": "As it's run here, against 16 measured levels of s and p elements on a site (13 in Si or Ge), this method was 0.10 eV off on average, or 10% of the gap (42% at worst), and mostly too high, where guessing mid-gap is 31% off. That passed our mark. It gave no value for 2 more. The tests of the method as it's run here weren't blind: the calculation, and our rules for which values count, were refined after results on those cases had been seen, though nothing was fitted to them."}, "values": {"host_band_gap_eV": 5.22, "stable_charges": [2, 0], "further_charges_may_be_stable": true, "transition_levels": [{"charges": "+2/0", "above_valence_band_eV": 4.75, "below_conduction_band_eV": 0.46}]}}}, "formation_energy_from_the_elements_in_mid_gap": {"about": "The guest comes from its element at 0 K, and any atom that it replaces returns to its own, so no compound limits their chemical potentials. The Fermi level is in the middle of HSE06's gap, and each method has its own lowest charge there. The elements have r²SCAN's structures and magnetic orders in each method, but for weak moments and moves worth under 0.05 eV, and any change that r²SCAN found in a larger supercell is added in each. Unless it's noted otherwise, the r²SCAN and rev-vdW-DF2 values are VASP's, shifted by our DFT code's difference from it on single points in r²SCAN. The HSE06 value comes from the same code and supercells as its levels, with no dispersion forces. The rev-vdW-DF2 value comes from single points in VASP on r²SCAN's structures and spins, at each charge within 0.5 eV of the lowest in r²SCAN. HSE06's and rev-vdW-DF2's formation energies haven't been checked against measurements.", "r²SCAN": {"program": "VASP, shifted towards our DFT code", "charge": 2, "energy_eV": 3.15}, "HSE06": {"program": "our DFT code", "charge": 2, "energy_eV": 2.98, "by_charge_with_fermi_level_at_valence_band_top_eV": {"+2": -1.56}}, "rev-vdW-DF2": {"program": "VASP, shifted towards our DFT code", "charge": 2, "energy_eV": 3.42}, "agreement": {"on_the_sign": "they agree", "spread_eV": 0.44, "spread_as_percent_of_the_mean_size": 14}}, "explaining_quantities": {"about": "These are for the first supercell, and the charges that came out stable, except those whose energy is only an estimate. Each functional relaxes from the last one's structure, and stops once it's predicted to gain under 8 meV more (16 in r²SCAN, after its first step), so distances may be a few hundredths of an Å off its own minimum, or still the last one's. One k-point can split bonds that should be equal, by as much as 6% for a soft centre in a narrow gap, and so a splitting of that size doesn't show a real distortion. A guest's move off its site may be false too. Orbitals are Kohn–Sham ones at the supercell's one k-point, which misses the band edges, and count from that functional's own valence-band top with no correction for the cell's charge, so they aren't transition levels. The nearest atoms needn't all be bonded.", "host_band_edges_on_r²SCAN's_structure_with_the_mean_potentials_aligned": {"r²SCAN": {"valence_band_top_eV": 0.0, "conduction_band_bottom_eV": 3.81}, "HSE06": {"valence_band_top_eV": -0.63, "conduction_band_bottom_eV": 3.9}}, "host_static_permittivity_in_r²SCAN_principal_values": [8.3, 8.3, 9.5], "r²SCAN": {"moments_and_shares": "within VASP's atomic spheres", "nearest_atoms_of_the_replaced_atom_Å": {"Al": [1.93, 1.93, 1.93, 1.95]}, "by_charge": {"+2": {"nearest_atoms_Å": {"Al": [2.4, 2.4, 2.4, 2.63]}, "guest_off_its_site_Å": 0.09, "largest_move_of_a_host_atom_Å": 0.77, "the_cell's_moment_μB": 0, "highest_filled_orbital": {"eV": -0.22, "percent_on_the_guest": 0}, "lowest_empty_orbital": {"eV": 4.44, "percent_on_the_guest": 1}}, "+1": {"is_settled": false, "nearest_atoms_Å": {"Al": [2.41, 2.42, 2.42]}, "guest_off_its_site_Å": 0.1, "largest_move_of_a_host_atom_Å": 0.74, "percent_of_the_trapped_carrier_on_the_guest": 0}}}, "HSE06": {"moments_and_shares": "Hirshfeld's and Voronoi's, in our DFT code", "nearest_atoms_of_the_replaced_atom_Å": {"Al": [1.93, 1.93, 1.93, 1.95]}, "by_charge": {"+2": {"is_settled": false, "nearest_atoms_Å": {"Al": [2.42, 2.43, 2.44, 2.61]}, "guest_off_its_site_Å": 0.13, "largest_move_of_a_host_atom_Å": 0.79, "the_cell's_moment_μB": 0, "highest_filled_orbital": {"eV": -0.24, "percent_on_the_guest": 0}, "lowest_empty_orbital": {"eV": 5.21, "percent_on_the_guest": 1}}, "0": {"is_settled": false, "nearest_atoms_Å": {"Al": [2.4, 2.41, 2.63, 2.72]}, "guest_off_its_site_Å": 0.12, "largest_move_of_a_host_atom_Å": 0.85, "the_cell's_moment_μB": 0, "highest_filled_orbital": {"eV": 2.96, "percent_on_the_guest": 0}, "lowest_empty_orbital": {"eV": 5.45, "percent_on_the_guest": 1}}}}, "DD-RSH-CAM": {"moments_and_shares": "Hirshfeld's and Voronoi's, in our DFT code", "nearest_atoms_of_the_replaced_atom_Å": {"Al": [1.93, 1.94, 1.94, 1.96]}, "by_charge": {"+2": {"nearest_atoms_Å": {"Al": [2.43, 2.44, 2.44, 2.63]}, "guest_off_its_site_Å": 0.12, "largest_move_of_a_host_atom_Å": 0.79, "the_cell's_moment_μB": 0, "highest_filled_orbital": {"eV": -0.25, "percent_on_the_guest": 0}, "lowest_empty_orbital": {"eV": 5.99, "percent_on_the_guest": 1}}, "0": {"nearest_atoms_Å": {"Al": [2.41, 2.41, 2.65, 2.73]}, "guest_off_its_site_Å": 0.11, "largest_move_of_a_host_atom_Å": 0.86, "the_cell's_moment_μB": 0, "highest_filled_orbital": {"eV": 3.17, "percent_on_the_guest": 0}, "lowest_empty_orbital": {"eV": 6.25, "percent_on_the_guest": 1}}}}}, "structure": {"host": {"relaxed_in": "r²SCAN", "relaxed_by": "our DFT code", "cell": {"a": 10.17, "b": 6.315, "c": 7.464, "beta": 132.77}, "sites": [["In", "2a", 0, 0, 0], ["Al", "2a", 0.0872, 0, 0.6678], ["Al", "2a", 0.5008, 0, 0.0076], ["Al", "2a", 0.5767, 0, 0.6676], ["Al", "4b", 0.2497, 0.2528, 0.5039], ["Al", "4b", 0.3373, 0.2498, 0.1753], ["N", "2a", 0.2086, 0, 0.0022], ["N", "2a", 0.277, 0, 0.6695], ["N", "2a", 0.6919, 0, 0.0059], ["N", "2a", 0.7506, 0, 0.6437], ["N", "4b", 0.0273, 0.2674, 0.1858], ["N", "4b", 0.439, 0.2528, 0.5054]], "starting_structure": "an ordered model of a disordered alloy, made by putting other elements into a structure from the Materials Project or the Crystallography Open Database and relaxing it with the learned potential PET-OMat"}, "defect_in_r²SCAN": {"supercell_vectors_Å": [[-5.07, 6.315, 5.478], [5.07, 6.315, -5.478], [-5.1, 6.315, -5.481]], "the_16_nearest_atoms_from_the_guest_by_charge_Å": {"+2": [["Al", 0.78, 0.0, -2.27], ["Al", 0.88, -1.92, 1.14], ["Al", 0.88, 1.92, 1.14], ["Al", -2.63, 0.0, -0.01], ["N", -2.51, 0.0, -1.89], ["N", -2.59, 1.52, 1.01], ["N", -2.59, -1.52, 1.01], ["N", 0.08, -1.6, 2.77], ["N", 0.08, 1.59, 2.77], ["N", 0.29, 3.19, -0.02], ["N", 0.29, -3.2, -0.02], ["N", 0.06, 1.61, -2.8], ["N", 0.06, -1.61, -2.8], ["In", 3.27, 0.0, -0.05], ["N", 2.6, 0.0, -2.02], ["N", 2.69, 1.7, 1.0]], "+1, not settled": [["Al", 0.71, 0.0, -2.3], ["Al", 0.88, -1.93, 1.16], ["Al", 0.88, 1.93, 1.16], ["Al", -2.6, 0.0, 0.01], ["N", -2.49, 0.0, -1.9], ["N", -2.54, 1.53, 1.03], ["N", -2.54, -1.53, 1.04], ["N", 0.3, 3.19, -0.02], ["N", 0.3, -3.2, -0.02], ["N", 0.08, -1.59, 2.79], ["N", 0.08, 1.59, 2.79], ["N", 0.03, 1.64, -2.81], ["N", 0.03, -1.64, -2.81], ["N", 2.49, 0.0, -2.13], ["In", 3.31, 0.0, -0.12], ["N", 2.67, 1.7, 1.02]]}}}, "notes": {"on all the methods": ["Charges from +2 to 0 were calculated, in a supercell of 64 atoms whose images lie 9.8 Å apart. There, at one mean-value k-point, away from Γ, VASP relaxed 64 defect structures with PBEsol, and then, with r²SCAN, the best at each charge that the defect held. A relaxation stops, often at its first step in the second functional, once it is predicted to gain under 4 meV more in the first or 8 meV in the second (16 after its first step), and that gain is counted. One that runs out of steps may have up to 50 meV left. The size correction (after Kumagai and Oba) uses a static permittivity of 8.3 to 9.5 by axis. Of the structures in PBEsol, 20 began from random distortions on the reported site, at charges of +2, +1 and 0. Where PBEsol left other forms near the best there, the lowest few were relaxed in r²SCAN too. That stage, with its finds carried to nearby charges, lowered the first supercell's own state by 0.32 eV at 0. Each of three sites of N had its own search through the charges. The numbers here are for the site N3, on which the defect costs least in PBEsol at a charge of +2. Of the six sites that N has, only three were calculated.", "With r²SCAN, VASP also ran the states that are stable or nearly so in a larger supercell, of 128 atoms whose images lie 12.0 Å apart, but at a charge of 0, a carrier that was held in the first cell didn't stay localised there by our test, which can be too strict. So they all keep the first cell's energies, of which that state's is less sure than usual.", "The levels on the other sites are only for information, and are from r²SCAN's energies, counted from HSE06's valence-band top. On N2 it costs 0.87 eV more in mid-gap, and has (+2/+1) at 4.22 eV; (+1/0) unsettled at 4.42 eV. On N5 it costs 1.48 eV more in mid-gap, and has (+2/+1) at 3.64 eV; (+1/0) not settled. So a lower state on another site may have been missed.", "Only the nearest neighbours are listed, so longer bonds may be left out.", "An element's sites are numbered in the order in which the structure lists them.", "Every value leaves out spin–orbit coupling, which in r²SCAN hardly changes the host's gap.", "The host was relaxed with its symmetry kept. On a coarser k-mesh that both codes took, VASP's gap with the supercell's PAW files differs from our DFT code's in HSE06 by −0.011 eV (−0.2%), and in DD-RSH-CAM by −0.041 eV (−0.8%). The conduction-band bottom is set by our DFT code's gap, so depths below it from VASP's cells would change by as much against VASP's own.", "DD-RSH-CAM's share of exact exchange comes from the electronic permittivity in r²SCAN, and wasn't made self-consistent. Fitted to the screening in the random-phase approximation on r²SCAN's bands, its inverse range is 1.43 Å⁻¹.", "The search can still miss a lower structure. In 91 settled defects of a random sample, twelve further random starting structures at each charge that they held lowered the least energy at some Fermi level by over 0.1 eV in 11, in r²SCAN's first supercell. The median of those falls was 0.4 eV (17% of the gap), and the largest 1.9 eV. Counting unstable charges too, 27 of 424 states fell by over 0.1 eV. This record's values include no such further random structures.", "At a charge of 0, the stage with random starts replaced the search's earlier state, for a gain of under 0.5 eV. That earlier state didn't go on to any larger supercell or hybrid, where it could be the lower. ", "To scale any error here, 0.1 eV is 2.2% of this crystal's gap in HSE06. The tests and other runs of ours that the methods' notes cite mostly used earlier builds of the programs."], "on r²SCAN": ["Aligned by the mean electrostatic potential, HSE06's valence-band top lies 0.63 eV below r²SCAN's, and its conduction-band bottom 0.09 eV above r²SCAN's, whose gap is 3.81 eV with the supercell's settings. Unless it is said below, a deep level stays put while those edges move, so its depth changes by that edge's shift.", "It isn't known whether the defect can turn negative.", "At a charge of +2, it has 4 Al at 2.40 to 2.63 Å, where N had 4 Al at 1.94 Å, and one Al atom has moved 0.8 Å away from the defect's site. At a charge of +1 the defect has the localised electron. 32% of its orbital is on one In, with 42% in all on four N nearby. The In's 4 bonds to N, of 2.08 to 2.19 Å, lengthen by between 0.06 and 0.14 Å, and its bond to Br, of 3.27 Å, lengthens by 0.03 Å.", "At a charge of 0 it or the atoms near it can rearrange, but the best such structure that was found misses being stable by 0.14 eV where it comes nearest: it has 4 Al at 2.39 to 2.72 Å, where N had 4 Al at 1.94 Å, and 2 Al atoms have moved 0.8 Å away from the defect's site.", "By these energies the crystal can't form from N₂ at 1000 K and 1 bar (−1.03 eV for N), so, of the growths that its competing phases allow, the one that needs the least of that gas is taken, whether or not it is the best. These energies put the crystal 45 meV per atom above its competing phases of other formulas, so it is taken as level with them, which narrows the chemical potentials' range or fixes them.", "The following capture's numbers are only for information, and aren't settled, since the energy of one of its two charges isn't. At a charge of +1 the defect can capture a hole from the valence-band top, which frees 3.90 eV. The atoms then move, by 1.5 amu^½ Å in mass-weighted distance, and give 0.88 eV to phonons, so the emission peaks at 3.02 eV. Of that relaxation, 0.27 eV is the correction for the cell's size, mostly for the ions' polarisation beyond it. The motion and its forces are only those within the cell. By the forces that set off that motion, the phonons' mean energy is 78 meV, and so the Huang–Rhys factor is 11. That makes the band 0.62 eV wide at half its height in the cold, and 0.65 eV at 300 K. The two states' parabolas cross 2.6 eV up, which is the classical barrier to capture without light. Any error in HSE06's gap passes into these energies.", "These further numbers aren't settled. By r²SCAN's own states, at +2, +1 and 0, without the trapped one, the metastable (+1/0) lies 0.35 eV below the conduction-band bottom, and (+2/0) lies 0.27 eV below the conduction-band bottom.", "At a charge of +1 the electron is loosely trapped. In our tests such ones came out up to 1.1 eV deeper than in HSE06, so that charge's energy and levels aren't settled. Whether a charge more negative than +1 is stable isn't known, since that turns on an energy that this method can't give.", "These numbers aren't settled, and are only for information. With the Fermi level at the valence-band top, the formation energy came out at 3.86 eV at a charge of +1 and 8.34 eV or less at 0. A bound isn't a run's energy, but that of the next charge with a weakly bound carrier added. A localised carrier's energy is from an orbital of the distorted cell without it, and moves with its band edge from r²SCAN to HSE06. Counted from the valence-band top, the runs put the level (+2/+1) at 3.90 eV.", "With the Fermi level less than 0.02 eV above the valence-band top its energy is below zero, so it would form until it had pushed the Fermi level back.", "The supercell's shape and volume were held, and the strain around this Br reaches its images, so the formation energies may be too high or too low.", "HSE06 often makes so wide a gap too narrow, by a few tenths of an eV or, in the widest, by over 2 eV, so levels may lie further from one edge or both than is given, and one just inside the true gap may be missed. The edges' error also passes into the formation energies of charged states, and of those with a shallow or localised carrier.", "The chemical potentials rest on energies at 0 K in r²SCAN, by our DFT code, of the elements, the host and any competing phases, each relaxed within its symmetry and searched for lower magnetic states in small cells. Those phases were picked from lists of known and predicted crystals by earlier calculations and learned potentials' estimates, so one may have been missed. Unmeasured cells that seem to be only the host with a little of the guest weren't counted."], "on HSE06": ["Our DFT code then relaxed the perfect cell and four of the defect's structures in HSE06, on the same lattice. The perfect cell's atoms moved by up to 0.01 Å, which gained 0.01 eV, and the defect's structures were given the same moves beforehand. The valence-band top and the gap of 4.54 eV are HSE06's by our DFT code for the crystal's own cell, whose atoms were relaxed likewise, but on a k-mesh and with its symmetry kept. That widened the gap by 0.01 eV.", "A carrier that is widely spread in r²SCAN isn't shown to be localised in the hybrid. Such an electron's level is less sure. The levels beside a charge of 0 aren't settled.", "At each structure's end our DFT code searched for a lower electronic state, with the net spin free. The atoms were held in that search, so it can miss a state that is lower only once they have moved. For the states that count it found none more than 0.03 eV lower.", "As the Fermi level rises through the gap, the defect's charge seems to go from +2 to 0. (+2/0) isn't settled, and came out 4.18 eV above the valence-band top and 0.36 eV below the conduction-band bottom. It takes more than one electron at once (negative U), and there the charge +1 lies 0.12 eV higher. No negative state was found to be stable in the gap.", "Counting from the valence-band top, the study from r²SCAN's energies, in HSE06's gap of 4.53 eV on r²SCAN's structure, has (+2/+1) at 3.90 eV; (+1/0) not settled. That study's energy at a charge of +1 isn't plain r²SCAN's, whose self-interaction tends to spread a carrier. The trapped electron's energy is taken from its orbital, as calculated in the same structure without that carrier. Not all of that study's levels are settled.", "At a charge of +2, it has 4 Al at 2.42 to 2.61 Å, where N had 4 Al at 1.94 Å, and one Al atom has moved 0.8 Å away from the defect's site. At a charge of 0, it has 4 Al at 2.40 to 2.72 Å, where N had 4 Al at 1.94 Å, and 2 Al atoms have moved 0.8 to 0.9 Å away from the defect's site.", "The defect's own relaxation in HSE06 gained 0.01 eV at +2, 0.00 eV at +1 and 0.01 eV at 0. With self-interaction taken out, the study in r²SCAN traps an electron 0.63 eV from the conduction-band bottom, at a charge of +1. Methods can differ by half an eV or more on such a carrier, even on one structure.", "The following capture's numbers are only for information, and aren't settled, since one of its two states isn't counted as stable. At a charge of 0 the defect can capture a hole from the valence-band top, which frees 4.06 eV. The atoms then move, by 5.3 amu^½ Å in mass-weighted distance, and give 1.32 eV to phonons, so the emission peaks at 2.74 eV. Of that relaxation, 0.21 eV is the correction for the cell's size, mostly for the ions' polarisation beyond it. The motion and its forces are only those within the cell. By the forces that set off that motion, the phonons' mean energy is 56 meV, and so the Huang–Rhys factor is 23. That makes the band 0.64 eV wide at half its height in the cold, and 0.72 eV at 300 K. The two states' parabolas cross 1.4 eV up, which is the classical barrier to capture without light. Any error in HSE06's gap passes into these energies. This capture is at the level (+1/0), 4.06 eV above the valence-band top and 0.48 eV below the conduction-band bottom. That isn't among the levels above, since the state at a charge of +1 misses being stable by 0.12 eV where it comes nearest. In that state, with one unpaired electron and 47% of the atoms' spin on one In and two N, it has 4 Al at 2.42 to 2.60 Å, where N had 4 Al at 1.94 Å, and one Al atom has moved 0.7 Å away from the defect's site.", "No run was made at a negative charge, since the search stops where PBEsol shows no level of the defect's own for more electrons, so such a state isn't ruled out.", "HSE06 often makes so wide a gap too narrow, by a few tenths of an eV or, in the widest, by over 2 eV, so levels may lie further from one edge or both than is given, and one just inside the true gap may be missed."], "on DD-RSH-CAM": ["Our DFT code then relaxed the perfect cell and four of the defect's structures in DD-RSH-CAM, on the same lattice. The perfect cell's atoms moved by up to 0.01 Å, which gained 0.01 eV, and the defect's structures were given the same moves beforehand. The valence-band top and the gap of 5.22 eV are DD-RSH-CAM's by our DFT code for the crystal's own cell, whose atoms were relaxed likewise, but on a k-mesh and with its symmetry kept. That widened the gap by 0.01 eV. DD-RSH-CAM's share of exact exchange falls from 100% at short range to 22% at long range, which is the inverse of the crystal's electronic permittivity, and is half way between at 0.3 Å.", "At each structure's end our DFT code searched for a lower electronic state, with the net spin free. The atoms were held in that search, so it can miss a state that is lower only once they have moved. For the states that count it found none more than 0.03 eV lower.", "As the Fermi level rises through the gap, the defect's charge goes from +2 to 0. (+2/0) lies 4.75 eV above the valence-band top and 0.46 eV below the conduction-band bottom. It takes more than one electron at once, but there the charge +1 lies 0.08 eV higher, so near that a negative U isn't shown. No negative state was found to be stable in the gap.", "Counting from the valence-band top, the study from r²SCAN's energies, in HSE06's gap of 4.5 eV, has (+2/+1) at 3.90 eV; (+1/0) not settled. That puts (+2/+1) 0.63 eV below HSE06's conduction-band bottom. That study's energy at a charge of +1 isn't plain r²SCAN's, whose self-interaction tends to spread a carrier. The trapped electron's energy is taken from its orbital, as calculated in the same structure without that carrier. Not all of that study's levels are settled.", "At a charge of +2, it has 4 Al at 2.43 to 2.63 Å, where N had 4 Al at 1.94 Å, and one Al atom has moved 0.8 Å away from the defect's site. At a charge of 0, it has 4 Al at 2.41 to 2.73 Å, where N had 4 Al at 1.94 Å, and 2 Al atoms have moved 0.8 to 0.9 Å away from the defect's site.", "The defect's own relaxation in DD-RSH-CAM gained 0.01 eV at +2, 0.01 eV at +1 and 0.02 eV at 0. With self-interaction taken out, the study in r²SCAN traps an electron 0.63 eV from the conduction-band bottom, at a charge of +1. Methods can differ by half an eV or more on such a carrier, even on one structure.", "The following capture's numbers are only for information, and aren't settled, since one of its two states isn't counted as stable. At a charge of 0 the defect can capture a hole from the valence-band top, which frees 4.67 eV. The atoms then move, by 5.2 amu^½ Å in mass-weighted distance, and give 1.37 eV to phonons, so the emission peaks at 3.31 eV. Of that relaxation, 0.20 eV is the correction for the cell's size, mostly for the ions' polarisation beyond it. The motion and its forces are only those within the cell. By the forces that set off that motion, the phonons' mean energy is 56 meV, and so the Huang–Rhys factor is 24. That makes the band 0.65 eV wide at half its height in the cold, and 0.73 eV at 300 K. The two states' parabolas cross 2.0 eV up, which is the classical barrier to capture without light. Any error in DD-RSH-CAM's gap passes into these energies. This capture is at the level (+1/0), 4.67 eV above the valence-band top and 0.54 eV below the conduction-band bottom. That isn't among the levels above, since the state at a charge of +1 misses being stable by 0.08 eV where it comes nearest. In that state, with one unpaired electron and 47% of the atoms' spin on one In and two N, it has 4 Al at 2.43 to 2.61 Å, where N had 4 Al at 1.94 Å, and one Al atom has moved 0.8 Å away from the defect's site.", "No run was made at a negative charge, since the search stops where PBEsol shows no level of the defect's own for more electrons, so such a state isn't ruled out."]}, "run_times": ["HSE06 single point, with a search for lower states, in our DFT code, 2 runs (64 atoms): 89 to 131 s each on 8 vCPUs (AMD EPYC).", "HSE06 relaxation, with a search for lower states, in our DFT code, 5 runs (64 atoms): 68 to 359 s each on 8 vCPUs (AMD EPYC, Intel Xeon).", "HSE06 band edges of the host in our DFT code (16 atoms): 20 s on 16 vCPUs (AMD EPYC).", "HSE06 relaxation of the host's own cell in our DFT code (16 atoms): 82 s on 8 vCPUs (Intel Xeon).", "HSE06 band edges of the host in our DFT code (16 atoms): 69 s on 8 vCPUs (Intel Xeon).", "DD-RSH-CAM single point, with a search for lower states, in our DFT code, 2 runs (64 atoms): 201 to 283 s each on 8 vCPUs (AMD EPYC, Intel Xeon).", "DD-RSH-CAM relaxation, with a search for lower states, in our DFT code, 5 runs (64 atoms): 85 to 702 s each on 8 vCPUs (AMD EPYC).", "DD-RSH-CAM band edges of the host in our DFT code (16 atoms): 29 s on 16 vCPUs (AMD EPYC).", "DD-RSH-CAM relaxation of the host's own cell in our DFT code (16 atoms): 123 s on 8 vCPUs (Intel Xeon).", "DD-RSH-CAM band edges of the host in our DFT code (16 atoms): 55 s on 8 vCPUs (Intel Xeon).", "HSE06 single point of a reference in our DFT code, 2 runs (2 to 4 atoms): 8 to 24 s each on 8 vCPUs (AMD EPYC).", "r²SCAN single point, with a search for lower states, in our DFT code, 3 runs (64 atoms): 17 to 37 s each on 8 vCPUs (AMD EPYC).", "r²SCAN single point of a reference in our DFT code, 2 runs (2 to 4 atoms): 3 to 4 s each on 8 vCPUs (AMD EPYC)."]}